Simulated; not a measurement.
{"formula": "Sc2Zr4Sn3N3", "space_group": "C2/c", "property": "relaxed structure and formation energy", "method": {"name": "r²SCAN", "program": "dft", "known_error": "On compounds other than oxides and halides in our tests, it missed measured formation enthalpies by 0.06 eV per atom and volumes by 1.6% on average. Its competing phases and elements may have used any of our builds. Put on one zero, their energies agreed within 0.13 meV per atom in nine of ten, but about one magnetic run in fifty ended in another state."}, "notes": ["A learned potential took the relaxation's first steps, and DFT finished it. No distortion of lower symmetry was looked for, except any that an order of spins or orbitals brings, so the crystal may be unstable against one.", "The values with spin–orbit coupling rest on a further run, with no atom moved. All the others leave it out.", "The hull is built from a list of measured and predicted phases of these elements, in the same method. Most of those were relaxed by a learned potential and then loosely by DFT, which in a few left the potential's cell as it was.", "In our tests the cohesive energies of 22 transition metals missed by 0.4 eV per atom on average, and a compound carries its elements' errors in proportion.", "The states at the Fermi level are averaged over about 0.1 eV.", "A label such as Zr1 counts that element's sites, in the structure's order.", "Our list of phases has no other structure of this formula, so none was compared."], "values": {"formation_energy_eV_per_atom": -1.288, "energy_above_hull_meV_per_atom": 82, "cohesive_energy_eV_per_atom": 5.87, "band_gap_eV": 0.0, "states_at_fermi_level_per_eV_per_atom": 0.41, "unenhanced_sommerfeld_coefficient_mJ_per_K2_per_mol_of_atoms": 0.96, "density_g_per_cm3": 6.87, "volume_Å3_per_atom": 17.18, "magnetic_order": "none", "formation_energy_with_spin_orbit_eV_per_atom": -1.288, "band_gap_with_spin_orbit_eV": 0.0, "states_at_fermi_level_with_spin_orbit_per_eV_per_atom": 0.41, "dimensions_of_bonding": 3, "is_polar": false, "nearest_neighbours_Å": {"Sc–N": 2.25, "Zr–N": 2.26, "Sc–Sn": 3.06}, "neighbours": {"Sc": "3 N (2 at 2.25 and 1 at 2.28 Å), 3 Sn at 3.06 Å, 1 Sc at 3.08 Å and 8 Zr at 3.09 to 3.33 Å", "Zr1 and Zr2": "3 N at 2.26 to 2.29 Å, 3 Sn at 3.07 to 3.08 Å, 4 Sc at 3.09 to 3.33 Å and 5 Zr at 3.10 to 3.32 Å", "Sn1 and Sn2": "2 Sc at 3.06 Å, 4 Zr at 3.07 to 3.08 Å and 6 Sn at 3.28 to 3.33 Å [anticuboctahedron]", "N1": "4 Zr (2 at 2.26 and 2 at 2.27 Å) and 2 Sc at 2.28 Å [NZr₄Sc₂ octahedron, angles 86 to 94°]", "N2": "2 Sc at 2.25 Å and 4 Zr (2 at 2.26 and 2 at 2.29 Å) [NSc₂Zr₄ octahedron, angles 85 to 94°]"}, "lowest_mixture_of_other_formulas": [{"formula": "Sc2ZrN3", "space_group": "Immm", "share_of_atoms": 0.5, "formation_energy_eV_per_atom": -2.145, "structure_is_from": "Alexandria"}, {"formula": "Zr5Sn4", "space_group": "P6_3/mcm", "share_of_atoms": 0.375, "formation_energy_eV_per_atom": -0.65, "structure_is_from": "the Materials Project"}, {"formula": "ZrSn2", "space_group": "Fddd", "share_of_atoms": 0.125, "formation_energy_eV_per_atom": -0.434, "structure_is_from": "the Materials Project"}], "energy_above_that_mixture_meV_per_atom": 82}, "structure": {"cell": {"a": 9.933, "b": 5.741, "c": 14.834, "beta": 102.82}, "sites": [["Sc", "8f", 0.0545, 0.082, 0.9159], ["Zr", "8f", 0.1111, 0.4153, 0.0842], ["Zr", "8f", 0.2228, 0.4171, 0.4158], ["Sn", "4e", 0, 0.5874, 0.25], ["Sn", "8f", 0.1653, 0.082, 0.2502], ["N", "4c", 0.25, 0.25, 0], ["N", "8f", 0.0823, 0.2469, 0.5]], "relaxed_in": "r²SCAN", "before_relaxation": {"source": "a calculated one from the Open Quantum Materials Database", "space_group": "C2/c", "cell": {"a": 9.932, "b": 5.74, "c": 14.921, "beta": 102.77}, "sites": [["Sc", "8f", 0.0544, 0.0824, 0.9159], ["Zr", "8f", 0.1114, 0.4154, 0.0847], ["Zr", "8f", 0.2224, 0.4171, 0.4153], ["Sn", "4e", 0, 0.5879, 0.25], ["Sn", "8f", 0.1647, 0.0812, 0.2502], ["N", "4c", 0.25, 0.25, 0], ["N", "8f", 0.0822, 0.2464, 0.5]]}}, "notes_on_the_results": {"notes": ["Through its 3 N, Sc shares edges with 1 Sc and 2 Zr, and corners with 1 Sc (Sc–N–Sc 180°) and 8 Zr. Through its 3 N, each Zr shares edges with 1 Sc and 2 Zr, and corners with 4 Sc and 5 Zr (Zr–N–Zr 94 to 180°). That count leaves out Sn.", "The formation energy is relative to hcp Sc (ferromagnetic in r²SCAN, unlike the real metal; the moments lower that metal by about 40 meV per Sc atom), ω-Zr (lower in r²SCAN than its usual form), grey Sn and N₂ molecules.", "No lower state came from starting with parallel or opposed spins."]}, "run_times": {"relaxation_and_ground_state": ["The learned potential PET-MAD, first guess at the structure, which DFT may not use (24 atoms): 13 s on 4 vCPUs (AMD EPYC).", "r²SCAN single point (24 atoms, 24 k-points, spin-polarised): 61 s on 4 vCPUs (Intel Xeon).", "r²SCAN single point, 11 runs: from 11 s (24 atoms, 72 k-points, light settings) to 53 s (24 atoms, 72 k-points, spin-polarised, light settings) on 16 vCPUs, summing to 6.3 min.", "r²SCAN relaxation, 2 runs (24 atoms): 40 s (90 k-points, 6 steps) and 43 s (243 k-points, 4 steps) on 16 vCPUs.", "r²SCAN single point with band energies (24 atoms, 120 k-points, bands at 164 k-points): 69 s on 16 vCPUs (Intel Xeon).", "r²SCAN single point with density of states (24 atoms, 50 k-points, 400-point k-mesh for the density of states): 33 s on 16 vCPUs (Intel Xeon).", "r²SCAN+SOC single point with density of states (24 atoms, 50 k-points, 400-point k-mesh for the density of states): 1.9 min on 16 vCPUs (Intel Xeon).", "Together these used 3.1 vCPU-hours."]}}